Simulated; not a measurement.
{"formula": "BaMn3O6", "space_group": "C2/m", "property": "band gap", "method": {"name": "HSE06, without phonons or spin–orbit coupling", "program": "dft", "known_error": "In our tests HSE06 and r²SCAN disagreed on which magnets are half-metals, as on Co₂MnSi and Co₂FeSi, and we have no test of one spin's gap against measurement."}, "notes": ["HSE06 exaggerates a metal's splitting of the spins, and can make a half-metal of one that really has no such gap, or no moments.", "The calculation keeps the crystal's symmetry, so it could miss a gap that needs orbitals or charges to order, or atoms to pair.", "The remaining notes are on the crystal's structure and ground state.", "r²SCAN+U can choose the wrong magnetic order, or give one to a crystal that really has none."], "caution": "The crystal's structure or ground state is in some doubt; see the notes after the results.", "values": {"band_gap_eV": 0.0, "gap_of_one_spin_eV": 3.33, "sizes_of_the_largest_moments_within_atomic_spheres_μB": {"Mn": 3.35}}, "structure": {"cell": {"a": 20.867, "b": 3.996, "c": 5.682, "beta": 98.04}, "sites": [["Ba", "4i", 0.4319, 0, 0.2155], ["Mn", "4i", 0.0633, 0, 0.2821], ["Mn", "4i", 0.2063, 0, 0.3521], ["Mn", "4i", 0.2058, 0, 0.8511], ["O", "2a", 0, 0, 0], ["O", "2c", 0, 0, 0.5], ["O", "4i", 0.1441, 0, 0.5636], ["O", "4i", 0.1453, 0, 0.0742], ["O", "4i", 0.2711, 0, 0.6356], ["O", "4i", 0.2737, 0, 0.1386], ["O", "4i", 0.4357, 0, 0.7187]], "relaxed_in": "r²SCAN+U (U = 1.7 eV on Mn)", "starting_structure": "a calculated one from the Materials Project"}, "ground_state": {"method": "r²SCAN+U", "program": "dft", "energy_above_hull_meV_per_atom": 57, "band_gap_eV": 0.0, "magnetic_order": "ferromagnetic", "kind_of_order_is_decided_in_this_method": false}, "notes_on_the_results": {"notes": ["It is a half-metal in HSE06: the minority spin has a gap of 3.33 eV, with the Fermi level about 1.4 eV above the gap's lower edge.", "In r²SCAN+U it is a half-metal too.", "The remaining notes are on the crystal's structure and ground state.", "The magnetic order is undecided, since the lowest states are too close to rank with confidence.", "The crystal comes out as a metal with its U, which suits insulators: a U favours moments, and an order of charges or orbitals that would open a gap can be missed."]}, "run_times": {"this_property": ["HSE06 single point with band energies, 2 runs (20 atoms, 64 k-points, bands at 5 k-points, spin-polarised): 8.5 to 9.2 min each on 16 vCPUs (AMD EPYC).", "PBEsol+U single point, 2 runs (20 atoms, 15 k-points, spin-polarised): 7 to 14 s each on 4 vCPUs.", "PBEsol+U search for the lowest filling of the orbitals (20 atoms, 15 k-points, spin-polarised, light settings): 10 s on 4 vCPUs (AMD EPYC).", "Together these used 4.7 vCPU-hours."]}}